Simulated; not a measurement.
{"formula": "RaSeF6", "space_group": "R-3m", "property": "band gap", "method": {"name": "HSE06, without phonons or spin–orbit coupling, but for the values that name the coupling", "program": "dft"}, "notes": ["HSE06's band edges were sought on its k-mesh, at points where the ground state's bands lie at or near their edges, and where its own levels pointed to a narrower gap. So a place that symmetry doesn't fix is usually taken from those bands, and is only rough.", "The change that spin–orbit coupling makes to the gap is from HSE06 made self-consistent with it.", "Coordinates of k are in the reciprocal axes of the conventional cell.", "The remaining notes are on the crystal's structure and ground state.", "Nearly all the compounds of Ra from which the hull is built are copies of like elements' compounds, so a missing competing phase is likelier than usual."], "structure": {"cell": {"a": 7.639, "c": 7.461}, "sites": [["Ra", "3a", 0, 0, 0], ["Se", "3b", 0, 0, 0.5], ["F", "18h", 0.1162, 0.8838, 0.6597]], "relaxed_in": "r²SCAN", "starting_structure": "a guess, made by putting other elements into another crystal's structure, with its cell estimated from like compounds, by learned potentials and a fit to DFT's volumes"}, "values": {"band_gap_eV": 5.59, "gap_type": "indirect", "valence_top_at": "near k = (0.04, 0, 0.79)", "conduction_bottom_at": "zone-boundary point k = (0.5, 0, 0.5)", "least_direct_gap_eV": 5.63, "least_direct_gap_at": "zone-boundary point k = (0.5, 0, 0.5)", "band_gap_with_spin_orbit_eV": 5.48, "gap_type_with_spin_orbit": "indirect, but nearly direct", "least_direct_gap_with_spin_orbit_eV": 5.51}, "ground_state": {"method": "r²SCAN", "program": "dft", "energy_above_hull_meV_per_atom": 31, "band_gap_eV": 4.61, "band_gap_with_spin_orbit_eV": 4.5, "magnetic_order": "none"}, "notes_on_the_results": {"on_the_method": {"known_error": "In our tests on ten ionic halides to which it gave 4 to 6 eV, HSE06 was 1.1 to 2.6 eV narrower than the measured band gap."}}, "run_times": {"this_property": ["HSE06 single point with band energies, 2 runs (8 atoms, 54 k-points, bands at 3 k-points): 12 s each on 16 vCPUs (Intel Xeon).", "HSE06+SOC single point with band energies (8 atoms, 54 k-points, bands at 3 k-points): 3.4 min on 32 vCPUs (Intel Xeon).", "Together these used 1.9 vCPU-hours."]}}